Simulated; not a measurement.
{"formula": "ZnGaAlO4", "space_group": "Imma", "property": "point defect", "of": {"defect": "Zn vacancy"}, "method": {"name": "HSE06 supercell at one k-point, with the atoms held where r²SCAN left them after a search in PBEsol, and corrected for its size", "program": "VASP 6.6.1, with our DFT code for the band gap and the permittivities, and pydefect 0.10.1 for the correction", "known_error": "This sort of defect wasn't checked systematically, but donors' levels deeper than 0.1 eV were 0.3 eV from measured ones on average, and anion vacancies' 0.5 eV; it binds localised holes less deeply than our study in r²SCAN, by up to 2 eV in the widest gaps."}, "notes": ["Charges from +4 to −2 were calculated, in a supercell of 84 atoms whose images lie 10.0 Å apart. There, at one mean-value k-point, away from Γ, VASP relaxed 39 defect structures with PBEsol, and then, with r²SCAN, the best at each charge that the defect held. A relaxation stops, often at its first step in the second functional, once it is predicted to gain under 4 meV more in the first or 8 meV in the second, and that gain is counted. One that runs out of steps may have up to 50 meV left. The size correction (after Kumagai and Oba) uses a static permittivity of 9.4 to 9.7 by axis.", "At a charge of 0 or above, the vacancy's holes can bond the anions around it in many ways. So further starting structures brought those anions together, or moved one towards the empty site. The most promising new structures, if any, were also relaxed in r²SCAN, and count where it finds them clearly lower. A still lower one isn't ruled out.", "Only the nearest neighbours are listed, so longer bonds may be left out.", "The remaining notes are on the crystal's structure and ground state.", "The gap in r²SCAN is typically 20 to 30% too narrow, by our tests."], "caution": "Some of these results are doubtful; see the notes after them.", "structure": {"cell": {"a": 5.76, "b": 5.835, "c": 8.22}, "sites": [["Zn", "4e", 0, 0.25, 0.6266], ["Ga", "4a", 0, 0, 0], ["Al", "4c", 0.25, 0.25, 0.25], ["O", "8h", 0, 0.0309, 0.2414], ["O", "8i", 0.2298, 0.25, 0.0176]], "relaxed_in": "r²SCAN", "starting_structure": "a calculated one from the Alexandria database"}, "values": {"host_band_gap_eV": 5.1, "stable_charges": [4, 2, -1, -2], "further_charges_may_be_stable": true, "transition_levels": [{"charges": "+4/+2", "above_valence_band_eV": 0.54, "below_conduction_band_eV": 4.56}, {"charges": "+2/-1", "above_valence_band_eV": 1.27, "below_conduction_band_eV": 3.83}, {"charges": "-1/-2", "above_valence_band_eV": 1.6, "below_conduction_band_eV": 3.5}]}, "ground_state": {"method": "r²SCAN", "program": "our DFT code", "energy_above_hull_meV_per_atom": 8, "magnetic_order": "none"}, "notes_on_the_results": {"notes": ["VASP then ran HSE06 on seven of the defect's structures and on the perfect cell, with the atoms held. Those are the states that were stable in r²SCAN or might become so, and the hybrid hasn't tested any other charge. The valence-band top is the perfect cell's highest level, moved by r²SCAN's step from its k-point to the true top, and the gap of 5.1 eV is HSE06's by our DFT code.", "A hybrid can put a charge's structures and spins in another order than r²SCAN does, and tends to favour bonds between anions. So any other one that r²SCAN had relaxed was to be repeated too, if by r²SCAN's differences of energy it would come within 0.2 eV of being stable in HSE06, or within 0.8 eV where it has more such bonds than r²SCAN's choice. That added two runs, at a charge of +3 and +2. For the charge of +3, a state with one more such bond lies 0.29 eV below the first one that HSE06 ran, and takes its place. r²SCAN had put it about as low as its own choice. For the charge of +2, a state with one more such bond and no unpaired electron lies 0.14 eV below the first one that HSE06 ran, and takes its place. r²SCAN had put it 0.24 eV above its own choice.", "As the Fermi level rises through the gap, the defect's charge goes from +4 to +2, then −1, then −2. (+4/+2) lies 0.54 eV above the valence-band top and 4.56 eV below the conduction-band bottom. It takes more than one electron at once (negative U), and there the charge +3 lies 0.31 eV higher. (+2/−1) lies 1.27 eV above the valence-band top and 3.83 eV below the conduction-band bottom. It takes more than one electron at once (negative U), and there the charge +1 lies 0.05 eV higher and 0 lies 1.11 eV higher. (−1/−2) lies 1.60 eV above the valence-band top and 3.50 eV below the conduction-band bottom.", "Counting from the valence-band top, the study from r²SCAN's energies, in the same gap, has (+4/+2) at 0.35 eV; (+2/−1) unsettled at 1.07 eV; (−1/−2) at 2.24 eV. That study's energy at a charge of −1 isn't plain r²SCAN's, whose self-interaction tends to spread a carrier. The trapped hole's energy is taken from its orbital, as calculated in the same structure without that carrier. Not all of that study's levels are settled.", "At a charge of −2, its 4 nearest O (at first 1.96 Å away) move about 0.1 Å outwards. At a charge of −1, with one unpaired electron and 72% of the atoms' spin on one O, its 4 nearest O (at first 1.96 Å away) move about 0.1 Å outwards. At a charge of +2, one O atom nearby moves 2.0 Å, into the empty site, and then has 2 O at 1.50 Å. At a charge of +4, one O atom nearby moves 1.8 Å, into the empty site, and then has 2 O at 1.35 to 1.50 Å, while one other O atom moves 1.7 Å towards the site, and 4 atoms have between them formed 3 O–O bonds of 1.35 to 1.50 Å.", "At a charge of +1, HSE06 leaves a force of 1.5 eV/Å, net of any in the perfect cell, on an atom of a localised state that misses being stable by 0.05 eV, so that state might gain up to some tenths of an eV by relaxing. With self-interaction taken out, the study in r²SCAN traps a hole 2.24 eV from the valence-band top, at a charge of −1. Methods can differ by half an eV or more on such a carrier, even on one structure.", "In the study in r²SCAN, the last hole at a charge of +4 is bound hardly more deeply, if at all, than one that traps itself in the perfect crystal, which gains 0.31 eV with its self-interaction avoided. So it may belong or pass to the host, and that charge may not be stable. HSE06 often makes so wide a gap too narrow, by a few tenths of an eV or, in the widest, by over 2 eV, so levels may lie further from one edge or both than is given, and one just inside the true gap may be missed."]}, "run_times": {"this_property": ["Our DFT code, r²SCAN single point (14 atoms, 4×4×4 k-mesh): 5 s on 4 vCPUs (Intel Xeon 6975P-C).", "Our DFT code, HSE06 single point with band energies (14 atoms, 48 k-points, bands at 2 k-points): 25 s on 16 vCPUs (Intel Xeon).", "Our DFT code, r²SCAN single point with band energies (14 atoms, 5×5×5 k-mesh, bands at 4 k-points): 9 s on 4 vCPUs (Intel Xeon 6975P-C).", "Our DFT code, r²SCAN DFPT Γ-point phonons, permittivity and Born charges with their ground state (14 atoms, 4×4×4 k-mesh, further k-points of its own for the field's response): 63 s on 4 vCPUs (Intel Xeon 6975P-C).", "pydefect, finite-size charge corrections, 55 runs: 1 to 5 s each on 4 vCPUs (AMD EPYC), summing to 2.2 min.", "Its runs, timed or not, include those on the perfect crystal, and the semilocal search for the defect's structures."]}}